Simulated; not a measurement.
{"material": "amorphous Si₆₃La₃₇ oxide", "nominal_atomic_percent": {"La": 13.14, "O": 64.48, "Si": 22.38}, "how_its_cells_were_made": "The learned potential PET-MAD-S 1.6 cooled 6 melts of about 101 atoms (starting temperature 3700 to 4200 K) at 81 to 93 K/ps, with its pressure corrected to DFT's, to 45% of their starting temperature, and then to 300 K in a few ps. VASP, in r²SCAN+rVV10 without spin, then relaxed each glass's atoms and volume at 0 K. Springs kept the hot anions from pairing. So fast a quench leaves more disorder than a real glass has, and the composition may really crystallise or unmix.", "cell": "Number 2 of 6. One cell's values scatter about the glass's.", "atoms_in_the_cell": {"La": 12, "O": 62, "Si": 22}, "structure": {"method": "A learned potential's quench, last relaxed in r²SCAN+rVV10 by our DFT code.", "cubic_cell_side_angstrom": 10.994, "positions_angstrom": {"La": [[1.05, 1.38, 9.74], [7.96, 2.27, 0.99], [10.74, 1.89, 5.18], [2.99, 9.25, 4.77], [5.31, 6.23, 7.01], [9.77, 9.06, 5.07], [0.55, 5.44, 4.55], [5.45, 10.43, 7.5], [7.79, 2.88, 7.86], [4.84, 5.33, 2.67], [2.64, 4.64, 10.38], [6.16, 9.81, 1.01]], "O": [[8.62, 2.76, 3.1], [0.7, 5.77, 10.48], [10.97, 10.12, 1.16], [8.93, 7.49, 8.32], [7.62, 5.5, 7.15], [6.33, 8.11, 8.06], [1.44, 2.83, 0.67], [3.64, 8.07, 7.09], [0.53, 3.13, 3.23], [2.9, 4.54, 3.94], [6.47, 1.36, 6.38], [1.2, 7.87, 8.07], [7.4, 3.62, 10.2], [1.96, 7.29, 3.67], [6.08, 3.34, 2.28], [3.19, 5.85, 8.29], [10.32, 1.52, 1.4], [10.07, 10.91, 3.59], [4.75, 9.99, 9.98], [9.39, 0.08, 6.51], [5.31, 4.08, 8.78], [1.59, 8.17, 1.19], [3.71, 2.26, 2.78], [0.99, 4.18, 6.38], [3.54, 0.07, 6.23], [2.41, 10.34, 0.19], [5.82, 1.51, 8.87], [4.98, 4.66, 0.31], [5.67, 1.01, 1.22], [2.08, 10.21, 2.89], [10.13, 4.01, 1.02], [0.95, 9.57, 6.15], [3.4, 2.36, 9.86], [3.12, 7.98, 9.79], [2.33, 2.06, 5.08], [10.74, 10.1, 8.54], [5.24, 6.78, 4.65], [5.15, 8.72, 2.84], [9.23, 1.18, 9.12], [7.17, 3.43, 5.14], [0.85, 3.47, 8.97], [4.72, 3.12, 5.02], [8.36, 10.82, 1.47], [6.79, 6.09, 10.19], [9.8, 6.87, 5.98], [2.33, 10.17, 8.65], [3.04, 6.04, 1.48], [9.27, 6.32, 0.32], [9.69, 7.45, 3.22], [10.06, 5.17, 8.05], [7.46, 8.06, 4.1], [3.78, 2.41, 7.35], [8.01, 9.99, 8.4], [5.49, 9.31, 5.38], [9.97, 2.78, 7.18], [5.95, 1.22, 3.79], [7.69, 8.4, 10.43], [9.62, 4.21, 4.95], [7.3, 7.19, 1.67], [7.79, 5.41, 3.42], [1.31, 1.24, 7.26], [0.46, 5.92, 2.02]], "Si": [[2.75, 7.39, 8.29], [10.65, 5.53, 0.62], [0.22, 2.91, 1.69], [9.89, 0.01, 1.99], [6.08, 2.2, 5.09], [2.73, 1.43, 6.57], [5.83, 8.25, 4.24], [3.2, 9.59, 9.96], [7.82, 6.91, 0.13], [1.53, 9.74, 1.48], [8.2, 6.97, 3.1], [9.09, 6.21, 7.28], [8.32, 3.97, 4.09], [6.11, 4.58, 10.2], [9.37, 10.93, 8.12], [5.28, 1.95, 2.46], [0.05, 3.92, 7.66], [3.29, 3.02, 4.19], [1.05, 9.47, 7.77], [7.73, 8.43, 8.76], [1.82, 6.88, 2.1], [4.56, 2.49, 8.78]]}}, "density": {"method": "The volume that VASP's r²SCAN+rVV10 gave after the learned potential's quench.", "known_error": "It was 4% from the measured density (root mean square) in 45 oxide glasses and dense films.", "g_per_cm3": 4.09}, "thermal_conductivity": {"method": "Calculated by the harmonic theory of Allen and Feldman, in r²SCAN+rVV10 without spin, by our plane-wave PAW DFT code. That relaxed the cell's atoms again at its volume, to 0.003 eV/Å, and found its force constants by perturbation theory, at 500 eV and Γ. They were interpolated to 4×4×4 wavevectors, with the long-ranged forces of the Born charges. A mode's diffusivity sums its couplings to the others by the heat flux, and we gave that sum's delta function a Gaussian's standard deviation of 1.3 meV, which is four spacings of the lower half of the modes. The modes have Bose–Einstein statistics, and the structure is frozen at every temperature. Anharmonicity, the long free paths of sound waves, any electrons' heat and a film's interfaces are left out.", "known_error": "It usually reads low, and it failed its check on films. For about 55 bulk oxide glasses at room temperature, it gave a median 0.8 of the measured value, and 0.65 to 1.1 for eight in ten. About a quarter of those were measured as diffusivities, which we multiplied by our own heat capacities. For 19 oxide and nitride films the median was 0.8 too, but that range was 0.5 to 1.6, and it predicted the changes between one laboratory's films no better than assuming none. In–Zn and In–Ga–Zn oxides read 0.45 to 0.75, and no oxide of Hf or Zr could be checked. Other temperatures are nearly unchecked, and the cold values can be much lower still, as Si₃N₄'s was at 100 K.", "at_300_k_w_per_m_k": 0.645, "along_x_y_and_z_at_300_k_w_per_m_k": [0.651, 0.638, 0.645], "by_temperature_w_per_m_k": {"100 K": 0.358, "150 K": 0.469, "200 K": 0.547, "250 K": 0.603, "300 K": 0.645, "400 K": 0.703, "500 K": 0.739, "600 K": 0.763}}, "dielectric_response": {"method": "Perturbation theory in r²SCAN+rVV10 by our DFT code, on a shifted 2×2×2 mesh, with the ions' part from the harmonic modes at Γ. One soft mode can dominate that part in a cell.", "known_error": "These weren't themselves checked against measurements. In 356 oxide cells both constants were a median 2% above those of a method in VASP, whose static constant erred by about 25% against measured oxides. That one was 1.6 to 1.8 times too high for five of nine films with much La or Zr, and only 0.4 to 0.6 of the four highest measured constants, those of Nb₂O₅, SrTa₂O₆, LaLuO₃ and a bismuth borate.", "electronic_dielectric_constant": 3.01, "static_dielectric_constant": 10.5, "mean_born_charges_e": {"La": 4.0, "O": -1.92, "Si": 3.23}}, "run_times": ["r²SCAN+rVV10 relaxation, perturbation theory with a field and Allen–Feldman sums in our DFT code (96 atoms): 355 s on 16 vCPUs (AMD EPYC)."]}